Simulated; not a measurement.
{"formula": "RbNiCl3", "space_group": "P6_3/mmc", "property": "surface energy and band edges", "of": {"face": "(1 1 -2 0)", "termination": "Cl, with RbNiCl at 1.65 Å beneath it as cut"}, "method": {"name": "r²SCAN+U (U = 2.4 eV on Ni) on a slab, with HSE06 for the band edges that are marked so", "program": "dft", "known_error": "Magnets with a gap are untested, and on ten faces of other crystals ionisation energies were on average 0.8 eV too low in r²SCAN and 0.4 eV off in HSE06, and up to 1.7 and 1.1 too low. No slab in those tests had a U."}, "notes": ["The slab was started in the crystal's magnetic order, and no other was tried at the face.", "The band edges are the crystal's own, and leave out the face's states in the gap.", "The moments are sizes, for each element's outermost atoms, however deep those lie. Each is within a sphere whose radius is about 0.4 of its atom's shortest bond, so a change in that bond at the face changes the value by that alone.", "The cut parts a slightly buckled plane of atoms, and a face that ends in the whole plane can have very different values.", "The cut breaks 22.3 Rb–Cl (3.50 to 3.65 Å) bonds per nm², for the two new faces together.", "With a U, the d or f electrons at a face may have several states, and no other was sought.", "The slab is bare and stoichiometric. A learned potential (PET-OMat) chose its cut and starting positions, from which r²SCAN+U relaxed it, with its middle held. A reconstruction may have been missed.", "The remaining notes are on the crystal's structure and ground state.", "In our tests on five chlorides and bromides, the gap in r²SCAN with a U was up to 1.5 eV too narrow.", "r²SCAN+U can choose the wrong magnetic order, or give one to a crystal that really has none."], "values": {"surface_energy_J_per_m2": 0.21, "ionisation_energy_eV": 7.27, "electron_affinity_eV": 3.88, "ionisation_energy_hse06_eV": 7.81, "electron_affinity_hse06_eV": 3.36, "gap_at_face_eV": 2.91, "filled_surface_states_above_valence_top_eV": 0.48, "tensile_surface_stress_averaged_over_directions_N_per_m": -0.1, "outer_atoms_move_out_from_slab_middle_A": {"Cl": -0.1}, "moment_within_spheres_of_topmost_atoms_μB": {"Ni": 1.67}, "their_moment_within_spheres_in_the_crystal_μB": {"Ni": 1.67}}, "structure": {"cell": {"a": 6.997, "c": 5.928}, "sites": [["Rb", "2c", "1/3", "2/3", 0.25], ["Ni", "2a", 0, 0, 0], ["Cl", "6h", 0.8425, 0.685, 0.25]], "relaxed_in": "r²SCAN+U (U = 2.4 eV on Ni)", "starting_structure": "a measured one from the Crystallography Open Database", "slab": {"atoms": 60, "thickness_A": 21.0, "surface_cell": {"a": 5.93, "b": 12.12, "gamma": 90.0}}}, "ground_state": {"method": "r²SCAN+U", "program": "dft", "energy_above_hull_meV_per_atom": 0, "magnetic_order": "antiferromagnetic"}, "run_times": {"this_property": ["The learned potential PET-OMat, first guess at the structure, which DFT may not use (20 atoms): 14 s on 4 vCPUs (Intel Xeon).", "The learned potential PET-OMat, screening and relaxations of candidate slabs, 4 runs: from 67 s (at most 96 atoms, 1 face) to 5.8 min (at most 200 atoms, 3 faces) on 16 vCPUs, summing to 13 min.", "r²SCAN+U relaxation in a fixed cell, 6 runs (spin-polarised, cell with vacuum): from 20 s (20 atoms, 9 k-points, 2 steps) to 2.4 min (100 atoms, 3 k-points, 6 steps) on 16 vCPUs (AMD EPYC), summing to 6.7 min.", "r²SCAN+U single point, 5 runs (spin-polarised): from 25 s (20 atoms, 24 k-points) to 51 s (20 atoms, 12 k-points, cell with vacuum) on 4 vCPUs, summing to 3.3 min.", "r²SCAN+U single point, 7 runs (spin-polarised): from 14 s (20 atoms, 48 k-points) to 4.3 min (100 atoms, 8 k-points, cell with vacuum) on 16 vCPUs (AMD EPYC), summing to 9.5 min.", "r²SCAN+U single point with band energies, 3 runs (spin-polarised, cell with vacuum): from 90 s (40 atoms, 12 k-points, bands at 22 k-points) to 8.0 min (100 atoms, 8 k-points, bands at 13 k-points) on 16 vCPUs (AMD EPYC), summing to 12 min.", "r²SCAN+U single point with band energies (20 atoms, 18 k-points, bands at 1 k-point, spin-polarised): 22 s on 4 vCPUs (Intel Xeon).", "HSE06 single point with band energies (20 atoms, 18 k-points, bands at 5 k-points, spin-polarised): 57 s on 16 vCPUs (AMD EPYC).", "HSE06 single point, 3 runs (spin-polarised, cell with vacuum): from 68 s (20 atoms, 6 k-points) to 6.2 min (60 atoms, 3 k-points) on 16 vCPUs (AMD EPYC), summing to 9.8 min.", "Together these used 14 vCPU-hours.", "These runs were for 3 cuts of its faces together."]}}